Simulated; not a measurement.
{"formula": "Ba2FePtO6", "space_group": "Fm-3m", "property": "orbital make-up of the electronic states", "method": {"name": "r²SCAN+U (U = 2.5 eV on Fe), with Löwdin's projections of the states", "program": "our DFT code", "known_error": "In our tests on eleven compounds of Cr to Ni, VASP's U, which acts on other orbitals than our DFT code's, gave the d states 1 to 9 points more of the valence edge, in one made the lowest empty state another band's, and moved the d states' centre up by up to 0.4 eV and the anion's p down by up to 0.6 in the five where those were compared, while another choice of orbitals often changes a share by 10 to 60% of itself."}, "notes": ["Our DFT code projects the states on free atoms' orbitals, made orthogonal by Löwdin's method, and our own script averages over energy, so counts and shares are approximate.", "A shell's centre is the mean energy of the middle 80% of its filled states, over all its element's atoms, and its marks are the means around their 10% and 90% points. Its count includes its share of the bonds, so a formally empty shell has one too.", "What a shell has below the lowest energy that is counted, as in the 2s bands of N, O and F, is left out, so its count can be short.", "Energies are from the Fermi level, and states are counted down to −12 eV, or −17 for Ba 5p. A shell may have gaps between its marks, so its centre is a mean and needn't be a level. Weight in a distant band can pull a mark far out, and the centre too.", "The U lowers the filled states of the shell that it acts on and raises the empty ones, so these figures depend on its size.", "Densities of states are of both spins, and are converged to about 5%, except beside narrow peaks and in dips. Those at the Fermi level are averaged over about 0.1 eV, so beside a steep edge they take in its tail.", "The rest of the states lies in shells that aren't named, such as most elements' outer s, or in no orbital, as between the atoms. Most metals' empty p shells aren't projected on, so their neighbours' counts and shares take in part of that weight.", "The empty d shell of Ba is projected on for the shares, and not for the counts.", "The d shell of Ba is wide enough to take in part of the neighbours' states, so its weight at the Fermi level can be too high.", "These states are calculated without spin–orbit coupling, which would split Ba 5p and Pt 5d.", "The remaining notes are on the crystal's structure and ground state.", "The magnetic orders were compared without spin–orbit coupling, which is strong on Pt, and can change which is lowest.", "r²SCAN+U can choose the wrong magnetic order, or give one to a crystal that really has none."], "caution": "The crystal's structure or ground state is in some doubt; see the notes after the results.", "structure": {"cell": {"a": 8.051}, "sites": [["Ba", "8c", 0.25, 0.25, 0.25], ["Fe", "4a", 0, 0, 0], ["Pt", "4b", 0.5, 0.5, 0.5], ["O", "24e", 0.2515, 0, 0]], "relaxed_in": "r²SCAN+U (U = 2.5 eV on Fe)", "starting_structure": "a calculated one from the Alexandria database"}, "values": {"filled_shells": {"Ba 5p": {"electrons_per_atom": 5.9, "centre_eV": -10.65, "lower_mark_eV": -11.0, "upper_mark_eV": -8.9}, "Fe 3d": {"electrons_per_atom": 5.7, "centre_eV": -6.08, "lower_mark_eV": -7.7, "upper_mark_eV": -2.2}, "Pt 5d": {"electrons_per_atom": 7.4, "centre_eV": -4.56, "lower_mark_eV": -6.8, "upper_mark_eV": -0.5}, "O 2p": {"electrons_per_atom": 5.1, "centre_eV": -2.7, "lower_mark_eV": -6.3, "upper_mark_eV": -0.7}}, "states_at_the_fermi_level_per_eV_per_atom": 0.33, "mean_states_per_eV_per_atom_in_ranges_from_the_fermi_level": {"−1.5 to 0 eV": 0.72, "−0.3 to 0 eV": 0.38, "0 to 0.3 eV": 0.31, "0 to 1.5 eV": 0.084}, "shares_at_the_fermi_level_percent": {"O 2p": 61, "Pt 5d": 31, "Ba 5d": 4, "Fe 3d": 2, "the rest": 3}, "states_at_the_fermi_level_per_eV_per_atom_of_its_element": {"Ba 5d": 0.059, "Fe 3d": 0.053, "Pt 5d": 1.03, "O 2p": 0.34}}, "ground_state": {"method": "r²SCAN+U", "program": "our DFT code", "energy_above_hull_meV_per_atom": 18, "magnetic_order": "ferromagnetic"}, "notes_on_the_results": {"notes": ["Within 1.5 eV of the Fermi level the density of states, per eV and atom and averaged over about 0.1 eV, is highest (1.24) at the lower end of that range. Unaveraged, it is under 0.002, as in a gap or a very light band, from about +0.33 to +1.13 eV.", "The remaining notes are on the crystal's structure and ground state.", "Another structure of this formula, one from Alexandria in space group R-3m, lies 8 meV per atom below the crystal.", "The Pt ions lie on a symmetry axis and, by a rough count from the net moment, may have their d level partly filled. Uniform strains that split it led to no clearly lower state, but no run started from a Jahn–Teller distortion that alternates from ion to ion. So r²SCAN+U could have missed a gap that needs such a distortion, or an order of the orbitals or charges.", "The electrons with a U may settle in several states, and this is the lowest that a search found in this cell.", "The crystal comes out as a metal with its U, which suits insulators: a U favours moments, and an order of charges or orbitals that would open a gap can be missed."]}, "run_times": {"this_property": ["Our DFT code, r²SCAN+U single point with density of states, 2 runs (10 atoms, 8×8×8 k-mesh, 14×14×14 k-mesh for the density of states, spin-polarised): 18 to 20 s each on 16 vCPUs (AMD EPYC).", "Of these, the runs added for the analysis of the shells (methods run: r²SCAN+U) used 5.3 vCPU-minutes.", "Of these, the runs added for the analysis of the Fermi level (methods run: r²SCAN+U) used 4.8 vCPU-minutes.", "A calculation may also rest on runs that weren't added for it."]}}